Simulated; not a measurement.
{"film": "amorphous In–Ga oxide (In:Ga = 1:1)", "defect": "an oxygen vacancy", "method": "Plane-wave PAW DFT in VASP 6.6.1, with the potentials In_d, Ga_d_GW, Zn, O and H, at 450 eV, in a periodic amorphous cell of about 72 metal atoms, made self-consistent at the one k-point (¼, ¼, ¼). Each run begins with a rough one in PBEsol, which in a charged cell gives a BRMIX warning, as it starts from neutral atoms. Every run is a single point at a structure that r²SCAN relaxed in our DFT code, in a cell that a learned potential had quenched. A defect's structure is a minimum from a search about one site. It needn't be the lowest there, nor its charge the stable one. The cell has one defect for about 100 O, and a uniform background cancels any charge. Its O are matched to the perfect film's by the least movement, which also names any vacant site, and a distance from the defect is from the nearest of that site and its H. r²SCAN and LAK are meta-GGAs, and HSE06 is a screened hybrid. A shift is a core electron's binding energy, as XPS sees it, less its element's mean in the perfect cell. An initial-state shift has no hole, and is that of the depth of r²SCAN's 1s level, for the metals too. A shift with the hole comes from the cost in total energy of taking an electron from one atom's O 1s, In 3d, Ga 2p or Zn 2p shell and out of the cell, while the valence electrons relax, without spin, and the atoms and the other core electrons are held. That cost less the 1s level's depth is set against its mean over eight O, or two atoms of that metal, drawn at random from the perfect cell, and the difference is added to the initial-state shift. A defect's cell is aligned with the perfect one on the levels of the half of the atoms that lie furthest from the defect. The atoms described are any hydroxyl's O, the nearest metal to any H on metal and, where electrons are trapped, the nearby metal or pair of metals whose spheres gain most s electrons in r²SCAN. Beside an H, those must also match the metals that hold the electrons in our DFT code. If that leaves no O or no metal, the most changed one is added, which is that within 4 Å whose 1s level the defect moves most, up or down. In, Ga and Zn count as bonded to O within 2.65, 2.35 and 2.5 Å, and to H within 2.45, 2.2 and 2.25, and H to O within 1.3.", "film's_making": "The film is modelled by 8 cubic, periodic and stoichiometric cells of 180 atoms, with no surface and no hydrogen of their own. A learned potential cooled each from a melt, at 10 K/ps from 1,900 to 700 K, at no pressure. r²SCAN relaxed the cells to zero pressure, though a cube keeps a shear stress of about 1 GPa, and aged them: it put a vacancy (neutral, and +2) or a proton at each O, or a hydride beside each metal atom, relaxed, undid that and relaxed again, and kept any form that was over 0.04 eV lower with no O–O or metal–metal bond. A wider search can still find lower ones. A sputtered or ALD film isn't made so, and its structure may differ.", "known_errors": "An initial-state shift can have the wrong sign beside a defect: in our first 450 or so defects, r²SCAN's hole added 0.4 to 1.0 eV at a hydroxyl, and took 0.3 to 1.0 eV from a metal with trapped electrons, 0.2 ± 0.1 from a hydride's metal and 0.1 ± 0.2 from an O beside a vacancy. Beside a charged defect that was alone, with no free carriers, the shifts would be roughly 0.2 eV higher for each positive charge and lower for each negative one, which can be 100% of them, and that isn't added. The few drawn atoms leave the zero of the shifts with a hole unsure by about 0.04 eV, or 8% of a shift of 0.5 eV. In five defects' cells, a cutoff of 600 eV or four k-points moved r²SCAN's shifts by at most 0.01 eV, or 2% of their mean size. Between gases, such shifts were within about 5% of those of PySCF with all electrons, though each metal had only two or three gases. No larger cell was tried, and no second code has repeated a film.", "lab_check": "Against hydroxyls' measured O 1s shifts in eight crystalline hydroxides and oxyhydroxides, r²SCAN's were 14% (0.16 eV) off on average, mostly too small, which passes our bar of 25%. LAK's and HSE06's were 12% off. In amorphous InGaZnO₄, ZnGa₂O₄ and ZnAl₂O₄, seven separations of O 1s from a metal's line, less the same in that metal's own oxide, were 92% (0.23 eV) off in r²SCAN, which misses that bar, though the sources themselves scatter by 0.1 to 0.3 eV. The shifts of metal–metal bonds in GaSe and InSe had the right sign and were 33% too small, but are too few for a test. No shift at a vacancy or a hydride was checked.", "series": "XPS shifts: oxygen vacancies in amorphous In–Ga oxide (In:Ga = 1:1)", "cell": {"name": "cell 6, site 76", "atoms_with_no_defect": "In36 Ga36 O108", "side_Å": 13.23, "film's_density_g/cm³": 6.02}, "charge": "0", "metals_about_the_vacant_site_in_the_perfect_film": "InGa2", "atoms_within_4_Å_of_the_defect_or_described_below,_by_their_numbers_in_this_cell,_xyz_in_Å": "the vacant site: 0.00 0.00 0.00; In 27: -1.03 -0.86 -0.64; Ga 40: -0.55 1.00 1.33; O 96: 0.14 2.35 -0.09; O 147: -0.22 0.15 -2.40; Ga 58: 0.68 1.72 -1.71; O 83: -0.44 -2.59 0.44; O 175: -0.28 -0.43 2.79; Ga 41: 0.26 -2.10 2.13; O 154: 3.12 0.21 0.04; O 164: 0.49 2.18 2.39; O 112: -2.33 1.19 2.00; O 148: -3.13 -0.98 -0.50; O 126: -2.49 1.69 -1.48; Ga 53: 3.15 -1.52 0.61; O 131: 2.09 -2.30 1.92; O 106: 2.15 1.37 -2.65; O 115: 2.61 -2.52 -0.87; In 22: -1.58 3.47 -0.75; Ga 36: -3.83 0.69 -0.73", "about_this_form": ["In r²SCAN this form's highest filled level lies 0.3 to 0.7 eV under the conduction edge. "], "atoms": [{"line": "O 1s of atom 96", "is": "the most changed O within 4 Å", "neighbours_(and_how_many_O_each_metal_has)": "Ga at 1.82 Å (4 O), Ga at 2.08 Å (4 O), In at 2.15 Å (6 O), In at 2.27 Å (6 O)", "from_the_defect_Å": 2.36, "in_the_perfect_film": "Ga at 1.90 Å (5 O), Ga at 2.00 Å (5 O), In at 2.08 Å (6 O), In at 2.20 Å (6 O)", "moved_from_there_Å": 0.21, "initial-state_shift_in_r²SCAN_eV": 0.66, "of_which_the_change_from_the_perfect_film_eV": 0.5, "shift_with_the_hole_eV": {"r²SCAN": 0.44, "LAK": 0.37, "HSE06": 0.44}}, {"line": "In 3d of atom 27", "is": "a metal with a share of the trapped electrons", "neighbours": "O at 2.11, 2.13 and 2.18 Å; nearest metal Ga at 2.75 Å", "from_the_defect_Å": 1.49, "in_the_perfect_film": "O at 2.09, 2.10, 2.13, 2.17 and 2.20 Å; nearest metal Ga at 3.15 Å", "moved_from_there_Å": 0.76, "s_electrons_gained_in_r²SCAN": 0.15, "initial-state_shift_in_r²SCAN_eV": 0.48, "of_which_the_change_from_the_perfect_film_eV": 0.26, "shift_with_the_hole_eV": {"r²SCAN": -0.11, "LAK": -0.11, "HSE06": -0.15}}, {"line": "Ga 2p of atom 40", "is": "a metal with a share of the trapped electrons", "neighbours": "O at 1.89, 1.91, 2.06 and 2.08 Å; nearest metal In at 2.75 Å", "from_the_defect_Å": 1.75, "in_the_perfect_film": "O at 1.87, 1.88, 1.88, 2.00 and 2.05 Å; nearest metal Ga at 2.94 Å", "moved_from_there_Å": 0.16, "s_electrons_gained_in_r²SCAN": 0.09, "initial-state_shift_in_r²SCAN_eV": 0.27, "of_which_the_change_from_the_perfect_film_eV": 0.34, "shift_with_the_hole_eV": {"r²SCAN": -0.32, "LAK": -0.39, "HSE06": -0.35}}], "other_atoms_within_4_Å": {"columns": "the atom (and its neighbours), its distance from the defect in Å, its initial-state shift in r²SCAN, and the change in that from the perfect film, in eV", "rows": ["O 147 (In3Ga) 2.42 0.61 0.44", "Ga 58 (4 O, was 5 O) 2.52 0.49 0.38", "O 83 (InGa2) 2.67 0.21 0.02", "O 175 (In2Ga2) 2.84 0.74 0.07", "Ga 41 (4 O) 3.00 0.27 -0.01", "O 154 (InGa2) 3.13 0.69 0.25", "O 164 (In2Ga) 3.27 -0.13 0.08", "O 112 (InGa2) 3.29 0.07 -0.06", "O 148 (InGa2) 3.32 0.17 -0.06", "O 126 (In2Ga) 3.35 -0.21 0.20", "Ga 53 (4 O) 3.55 0.13 0.11", "O 131 (InGa2) 3.66 0.38 0.08", "O 106 (In2Ga) 3.68 0.14 0.23", "O 115 (InGa2) 3.73 0.28 0.04", "In 22 (6 O) 3.88 0.25 0.27", "Ga 36 (4 O) 3.96 -0.43 0.06"]}, "initial-state_shifts_in_r²SCAN_of_the_cell's_107_O": {"mean_change_from_the_perfect_film_of_the_12_within_4_Å_eV": 0.15, "greatest_eV": {"here": 1.17, "at_the_same_sites_in_the_perfect_film": 1.14}, "number_over_+0.8_eV": {"here": 2, "at_the_same_sites_in_the_perfect_film": 1}}, "mean_seconds_for_one_hole_on_16_vCPUs,_with_the_last_two_starting_from_r²SCAN's_orbitals": {"the start in PBEsol": 323, "r²SCAN": 502, "LAK": 609, "HSE06": 2885}, "run_times": ["r²SCAN ground state, with core levels and field gradients, in VASP, 2 runs (179 to 180 atoms): 664 to 691 s each on 16 vCPUs (AMD EPYC).", "single points with a core hole in r²SCAN, then LAK, then HSE06, in VASP, 3 runs (179 atoms): 3,523 to 5,131 s each on 16 vCPUs (AMD EPYC).", "LAK ground state, with core levels and field gradients, in VASP (179 atoms): 1,136 s on 16 vCPUs (AMD EPYC).", "HSE06 ground state, with core levels and field gradients, in VASP (179 atoms): 3,173 s on 16 vCPUs (AMD EPYC)."]}